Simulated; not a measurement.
{"formula": "TiB2", "space_group": "P6/mmm", "property": "the elastic constants, and the bulk, shear and Young's moduli, in a hybrid", "method": {"name": "small strains in a hybrid, starting from the crystal as relaxed in r²SCAN0", "program": "dft", "run_in": "r²SCAN0", "as_run": ["The DFT code strained the relaxed crystal in r²SCAN0. Its stresses are corrected for a coarse k-mesh by runs of r²SCAN. r²SCAN has next to no gap there, so that correction is rough. With unscreened exchange a metal's shear constants may be further off."], "in_general": "The crystal is strained slightly along each independent direction, in the hybrid that relaxed it and its own magnetic order. Each cell's atoms are relaxed on a coarse k-mesh, and r²SCAN's change of stress on a fine one corrects for that, except in a magnetic or correlated insulator, or where a strain nearly closes r²SCAN's gap. The moduli are Hill's means at 0 K. The DFT code relaxes the crystal and each strained cell's atoms, and gives the stresses. Our own scripts combine them and fit the constants."}, "caution": "Some of these results are doubtful; see the notes after them.", "structure": {"cell": {"a": 3.01, "c": 3.199}, "sites": [["Ti", "1a", 0, 0, 0], ["B", "2d", "1/3", "2/3", 0.5]], "relaxed_in": "r²SCAN0", "starting_structure": "a measured one from the Crystallography Open Database"}, "values": {"bulk_modulus_in_GPa": 280, "shear_modulus_in_GPa": 285, "Young's_modulus_in_GPa": 638}, "notes_on_the_results": {"notes": ["The DFT code strained the relaxed crystal in r²SCAN0. Its stresses are corrected for a coarse k-mesh by runs of r²SCAN. r²SCAN has next to no gap there, so that correction is rough. With unscreened exchange a metal's shear constants may be further off.", "Elastic constants in GPa (atoms relaxed under strains of about 2%, x along a and y in the plane of a and b): C₁₁ = 716, C₁₂ = 79.1, C₁₃ = 111, C₃₃ = 506, C₄₄ = 287.", "A polycrystal, by Hill's mean: bulk modulus 280 GPa, shear modulus 285 GPa, Young's modulus 638 GPa, Poisson's ratio 0.12.", "With 1,331 k-points on the coarse mesh in place of 1,000, the bulk and shear moduli are 280 and 283 GPa, and single strains' stiffnesses move by up to 2%.", "Held at the hybrid's lattice and not its own, and with its atoms relaxed, r²SCAN gives a bulk modulus of 279 GPa and a shear modulus of 278 GPa."], "on_the_method": {"caveats": ["With 1,331 k-points on the coarse mesh in place of 1,000, the bulk and shear moduli are 280 and 283 GPa, and single strains' stiffnesses move by up to 2%."]}}, "run_times": {"this_calculation": ["r²SCAN relaxation in a fixed cell for the elastic constants, 5 runs (3 atoms, 13,248 k-points): from 2 s (1 step) to 31 s (3 steps) on 16 vCPUs, summing to 70 s.", "r²SCAN0 relaxation in a fixed cell for the elastic constants, 4 runs (3 atoms, 10×10×10 k-mesh): from 26 s (1 step) to 2.5 min (3 steps) on 16 vCPUs, summing to 6.5 min.", "r²SCAN single point for the elastic constants, 10 runs (3 atoms): from 1 s (10×10×10 k-mesh) to 6 s (13,248 k-points) on 4 vCPUs, summing to 29 s.", "r²SCAN single point for the elastic constants, 2 runs (3 atoms, 13,248 k-points): 6 to 7 s each on 16 vCPUs.", "r²SCAN0 single point for the elastic constants, 4 runs (3 atoms, 11×11×11 k-mesh): 15 to 98 s each on 16 vCPUs, summing to 2.9 min.", "Together these used 2.9 vCPU-hours."]}}